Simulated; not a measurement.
{"formula": "NpOsSi", "space_group": "Pnma", "property": "orbital make-up of the electronic states", "method": {"name": "r²SCAN, with Löwdin's projections of the states", "program": "our DFT code", "known_error": "In our tests on 61 crystals, our DFT code and VASP agreed within 0.05 eV on a centre and 1 point on a share nine times in ten, but another choice of orbitals often changes a share by 10 to 60% of itself, and typically moves a centre by 0.1 eV, or by 0.3 for an early metal's d and 0.7 for a metal's p."}, "notes": ["Our DFT code projects the states on free atoms' orbitals, made orthogonal by Löwdin's method, and our own script averages over energy, so counts and shares are approximate.", "A shell's centre is the mean energy of the middle 80% of its filled states, over all its element's atoms, and its marks are the means around their 10% and 90% points. Its count includes its share of the bonds, so a formally empty shell has one too.", "Energies are from the Fermi level, and states are counted down to −12 eV, or −17 for Np 6d and Si 3p. A shell may have gaps between its marks, so its centre is a mean and needn't be a level. Weight in a distant band can pull a mark far out, and the centre too.", "In reality the 5f states of Np are much changed by spin–orbit coupling and by correlation, which are left out, so their figures are only a rough guide.", "Densities of states are of both spins, and are converged to about 5%, except beside narrow peaks and in dips. Those at the Fermi level are averaged over about 0.1 eV, so beside a steep edge they take in its tail.", "The rest of the states lies in shells that aren't named, such as most elements' outer s, or in no orbital, as between the atoms. Most metals' empty p shells aren't projected on, so their neighbours' counts and shares take in part of that weight.", "The d shell of Np is wide enough to take in part of the neighbours' states, so its weight in the filled states and at the Fermi level can be too high.", "These states are calculated without spin–orbit coupling, which would split Os 5d.", "The remaining notes are on the crystal's structure and ground state.", "A partly filled 5f shell has several states in r²SCAN, and a calculation can end in one that is up to 0.1 eV per atom above the lowest, with another gap and another ranking of the magnetic orders. In our tests, r²SCAN's volumes for metals with moments on uranium, plutonium or americium ran from 6% too small to 15% too large.", "The ground state's moments on neptunium are the spins alone, without the orbital moments that spin–orbit coupling brings. The real moments on neptunium, and their order, may be quite different, and in many such metals they vanish.", "DFT can miss strong correlation in the 5f bands of neptunium, so the real states at the Fermi level may be quite different.", "r²SCAN can give a metal moments that are too large, or that the real one lacks, and can choose the wrong order."], "caution": "The crystal's structure or ground state is in some doubt; see the notes after the results.", "values": {"filled_shells": {"Np 6d": {"electrons_per_atom": 2.8, "centre_eV": -2.98, "lower_mark_eV": -7.6, "upper_mark_eV": -0.5}, "Np 5f": {"electrons_per_atom": 4.0, "centre_eV": -1.07, "lower_mark_eV": -2.5, "upper_mark_eV": -0.3}, "Os 5d": {"electrons_per_atom": 7.0, "centre_eV": -2.82, "lower_mark_eV": -5.2, "upper_mark_eV": -0.9}, "Si 3p": {"electrons_per_atom": 2.5, "centre_eV": -3.71, "lower_mark_eV": -5.6, "upper_mark_eV": -1.0}}, "states_at_the_fermi_level_per_eV_per_atom": 0.64, "mean_states_per_eV_per_atom_in_ranges_from_the_fermi_level": {"−1.5 to 0 eV": 1.31, "−0.3 to 0 eV": 0.95, "0 to 0.3 eV": 0.48, "0 to 1.5 eV": 1.07}, "shares_at_the_fermi_level_percent": {"Np 5f": 51, "Os 5d": 19, "Np 6d": 16, "Si 3p": 9, "the rest": 5}, "states_at_the_fermi_level_per_eV_per_atom_of_its_element": {"Np 6d": 0.3, "Np 5f": 0.97, "Os 5d": 0.37, "Si 3p": 0.16}}, "structure": {"cell": {"a": 7.222, "b": 4.321, "c": 6.862}, "sites": [["Np", "4c", 0.0207, 0.25, 0.1728], ["Os", "4c", 0.3565, 0.25, 0.9294], ["Si", "4c", 0.1954, 0.25, 0.6115]], "relaxed_in": "r²SCAN", "starting_structure": "a calculated one from the Alexandria database"}, "ground_state": {"method": "r²SCAN", "program": "our DFT code", "energy_above_hull_meV_per_atom": 0, "magnetic_order": "antiferromagnetic"}, "notes_on_the_results": {"notes": ["Within 1.5 eV of the Fermi level the density of states, per eV and atom and averaged over about 0.1 eV, is highest (1.96) at −1.00 eV. It stays above half of that from −1.78 to −0.43 eV, which reaches beyond those 1.5 eV. Within 1.5 eV of the Fermi level it is lowest (0.48) at +0.25 eV.", "The remaining notes are on the crystal's structure and ground state.", "In its magnetic order, a distortion strains the crystal by up to 0.3%, which is averaged out in the structure that is given."]}, "run_times": {"this_property": ["Our DFT code, r²SCAN single point with density of states (24 atoms, 128 k-points, 735-point k-mesh for the density of states, spin-polarised): 19 min on 16 vCPUs (Intel Xeon)."]}}